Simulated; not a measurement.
{"subject": "Segregation of Cl in place of Co to the coincidence interface of Si-terminated CoSi2(111) with bcc Ta(110)", "series": ["Guests in place of Co at the coincidence interface of Si-terminated CoSi2(111) with bcc Ta(110), in which the guest changes", "Cl in place of Co at the interfaces of CoSi2 (fluorite), in which the other material or the faces that meet changes"], "method": "Plane-wave PAW r²SCAN, at a cutoff of 510 eV, with no spin–orbit coupling, zero-point energy or entropy. The periodic cell has 184 sites and one guest for every 1.22 nm² of the interface, 9.9 Å from its images. Its size is fixed, and its second interface, whose atoms are held, is 12.5 Å away across the CoSi2. The learned potential PET-MAD proposed forms at the interface from 40 starts. r²SCAN relaxed 5 of those forms, mostly the likeliest to be lowest. The perfect crystal, in a cell of 96 sites, was searched likewise. Throughout, the perfect crystal included, the guest replaces one Co atom. It may prefer another sort of site, which isn't compared here. A guest beside a vacancy wasn't tried, and a large one may lie lower there. Nor was it tried on the sites of the Ta or inside that, where it may lie lower. Relaxations ran to 0.015 eV/Å, looser than the program's default, on 4 k-points with a Gaussian smearing of 0.25 eV. Each energy is a single point on 23 k-points, at a smearing of 0.15 eV, with a search for lower electronic states, extrapolated to no smearing. In those the program solves a few k-points and interpolates to the rest, which isn't its default, and the search's trials take a coarser mesh. The other cells' meshes are about as dense. The other methods are such single points on r²SCAN's lowest structures, scaled to their own volume of CoSi2: PBEsol (390 eV, lengths × 0.9993) and RPBE (390 eV, lengths × 1.0144). Neighbours are an element's atoms up to 1.25 times as far as its nearest. A segregation energy is a form's energy less that of the guest's lowest form in the perfect crystal, so a negative one means that the interface binds it. The perfect crystal's lowest form was also relaxed in r²SCAN in a cell of 324 sites. That changes its lowest energy by -0.15 eV in r²SCAN, and the segregation energies count from there. PBEsol and RPBE take r²SCAN's change. Whether the guest would dissolve or precipitate isn't tested.", "known_errors": "In our tests on 6 cases at interfaces, twice the area moved the lowest segregation energy by 0.04 eV on average (8% of the mean size, and at most 0.11 eV), and the change in the work of separation by 0.07 eV on average (8% of the mean size, and at most 0.18 eV). Harder searches on other potentials found a form over 0.05 eV lower, in the bulk or at the interface, in none of 20 random cases, and on the faces in 4 of 20. None of those tests had a compound wire or SiO2. ", "lab_check": "Too few measurements could be compared to pass or fail our segregation energies at interfaces. Against the only one, a loosely measured enthalpy at Al's interface with Al₂O₃, r²SCAN bound the guest too weakly, by 57% of the measured size.", "clean_interface": {"method": "r²SCAN", "surface_cells_of_wire_and_partner": [5, 8], "angle_between_their_shortest_lattice_vectors_deg": 24.7, "wire_strain_percent": 0, "partner_principal_strains_percent": [0.5, -1.5], "wire_thickness_A": 12.5, "partner_thickness_A": 9.2, "wire_atoms_in_a_full_layer": 30, "wire_atoms_added_at_the_interface": 0, "wires_outer_layers": [{"atoms": 30, "spacing_from_the_partners_first_layer_A": 2.74}], "pairs_across_the_interface": {"Co-Ta": {"shortest_A": 2.75, "within_3.55_A": {"pairs_per_nm2": 21.3, "mean_A": 3.1}}, "Si-Ta": {"shortest_A": 2.46, "within_3.37_A": {"pairs_per_nm2": 26.2, "mean_A": 2.78}}}, "a_layer_of_the_wire": "It has 3 planes, over which its values are means. The outermost plane is 2.08 Å from the partner's first layer.", "work_of_separation_J_m2": 3.91, "work_of_parting_one_layer_within_the_wire_J_m2": 3.05, "found_by": "learned potentials' searches over translations and the number of the wire's formula units, with the lowest forms relaxed in r²SCAN. The orientation and termination were chosen, and the interface was kept sharp."}, "in_the_perfect_crystal": [{"form": "in place of Co", "r²SCAN": {"site_without_the_guest": {"neighbours": "8 Si at a mean 2.30 Å", "Voronoi_volume_A3": 10.6}, "guest_to_neighbours_A": {"Si": [2.61, 2.61, 2.61, 2.61, 2.61, 2.61, 2.61, 2.61]}, "guest_Voronoi_volume_A3": 15.4, "largest_move_of_the_host_A": 0.31, "guest_Bader_charge_e": -0.88}}], "at_the_interface": [{"form": "in place of Co, 0.5 Å from the plane (the roomiest site)", "such_places_per_nm2": 1.63, "r²SCAN": {"site_without_the_guest": {"neighbours": "7 Si at a mean 2.37 Å and 3 Ta at a mean 3.05 Å", "Voronoi_volume_A3": 12.4}, "guest_off_that_site_A": 1.02, "guest_to_neighbours_A": {"Ta": [2.38, 2.47, 2.68], "Si": [2.89, 2.9, 2.91, 2.97, 3.07, 3.35, 3.55]}, "guest_Voronoi_volume_A3": 17.8, "largest_move_of_the_host_A": 1.31, "guest_Bader_charge_e": -0.79, "segregation_energy_eV": -0.69}}, {"form": "in place of Co, 0.5 Å from the plane", "such_places_per_nm2": 1.63, "r²SCAN": {"site_without_the_guest": {"neighbours": "7 Si at a mean 2.37 Å and 3 Ta at a mean 3.01 Å", "Voronoi_volume_A3": 12.2}, "guest_off_that_site_A": 1.0, "guest_to_neighbours_A": {"Ta": [2.37, 2.47, 2.58], "Si": [2.89, 2.91, 2.97, 2.99, 3.07, 3.27, 3.52]}, "guest_Voronoi_volume_A3": 17.6, "largest_move_of_the_host_A": 1.26, "guest_Bader_charge_e": -0.8, "segregation_energy_eV": -0.26}}, {"form": "in place of Co, 0.4 Å from the plane", "such_places_per_nm2": 1.63, "r²SCAN": {"site_without_the_guest": {"neighbours": "7 Si at a mean 2.31 Å and 2 Ta at a mean 2.98 Å", "Voronoi_volume_A3": 11.7}, "guest_off_that_site_A": 1.27, "guest_to_neighbours_A": {"Ta": [2.38, 2.43, 2.47], "Si": [2.53, 2.63, 2.82, 2.85]}, "guest_Voronoi_volume_A3": 15.8, "largest_move_of_the_host_A": 0.71, "guest_Bader_charge_e": -0.89, "segregation_energy_eV": 0.32}}, {"form": "in place of Co, 0.3 Å from the plane", "such_places_per_nm2": 1.63, "r²SCAN": {"site_without_the_guest": {"neighbours": "7 Si at a mean 2.31 Å and 3 Ta at a mean 3.20 Å", "Voronoi_volume_A3": 11.7}, "guest_off_that_site_A": 1.36, "guest_to_neighbours_A": {"Ta": [2.35, 2.43, 2.44], "Si": [2.44, 2.47, 2.81, 2.86]}, "guest_Voronoi_volume_A3": 15.1, "largest_move_of_the_host_A": 0.64, "guest_Bader_charge_e": -0.95, "segregation_energy_eV": 0.36}}, {"form": "in place of Co, 2.2 Å from the plane (the tightest site)", "such_places_per_nm2": 1.63, "r²SCAN": {"site_without_the_guest": {"neighbours": "7 Si at a mean 2.23 Å", "Voronoi_volume_A3": 10.7}, "guest_off_that_site_A": 0.39, "guest_to_neighbours_A": {"Si": [2.25, 2.26, 2.41, 2.52, 2.62, 2.64, 2.68], "Ta": [2.92]}, "guest_Voronoi_volume_A3": 13.7, "largest_move_of_the_host_A": 0.4, "guest_Bader_charge_e": -1.14, "segregation_energy_eV": 1.98}}], "lowest_form": {"segregation_energy_eV": {"r²SCAN": -0.69, "PBEsol": -0.8, "RPBE": -0.71}, "agreement": "The methods agree on the sign. In r²SCAN, PBEsol and RPBE the interface binds the guest. They span 0.11 eV, or 14% of the largest."}, "cohesion": {"method": "The cell is parted between its two materials by 13 Å of vacuum, with a dipole correction, and relaxed. The change in the work of separation is the guest's energy on the faces less that in its lowest form at the interface (Rice and Wang's measure), so a positive one strengthens it and a negative one embrittles it. This is ideal brittle parting, with no plasticity, and it matters only as far as the guest gathers there. r²SCAN relaxed 2 of the potential's forms on the faces. The two materials stay joined at the cell's second interface.", "lab_check": "This sort missed its lab check, of the sign of a guest's effect on adhesion. With the guest in the lowest form that counted on either face, r²SCAN (in some cases r²SCAN+rVV10) had the right sign in 12 of 13 cases where it lowers a measured adhesion, and in 6 of 11 where it raises one (3 of 11 before we found values on oxides' faces unsound, and stopped counting them). With the guest kept on the wire's face those were 9 of 13 and 9 of 11. Most of the measurements are loose, and a bare face can be far more reactive than a real one.", "with_the_guest_on_the_face_of_the_wire": {"form": "1.8 Å beyond the outermost plane of the face of CoSi2, with one Co site left empty 2.8 Å away", "r²SCAN": {"site_without_the_guest": {"neighbours": "7 Si at a mean 2.28 Å"}, "guest_off_that_site_A": 2.75, "guest_to_neighbours_A": {"Si": [2.1]}, "largest_move_of_the_host_A": 0.19, "guest_Bader_charge_e": -0.76, "change_in_work_function_eV": 0.01, "segregation_energy_eV": -3.84}, "change_in_work_of_separation_eV_per_guest": {"r²SCAN": -3.15, "PBEsol": -2.61, "RPBE": -2.91}, "at_this_coverage": {"r²SCAN": {"J_m2": -0.41, "percent_of_the_clean_work": -10.6}}, "agreement": "The methods agree on the sign. In r²SCAN, PBEsol and RPBE it lowers the work of this parting, which isn't the easiest. They span 0.54 eV, or 17% of the largest."}, "with_the_guest_on_the_face_of_the_other_material": {"form": "1.9 Å beyond the outermost plane of the face of Ta, with one Co site left empty on the other face", "r²SCAN": {"site_without_the_guest": {"neighbours": "7 Si at a mean 2.28 Å"}, "guest_to_neighbours_A": {"Ta": [2.53, 2.54, 2.7]}, "largest_move_of_the_host_A": 0.14, "guest_Bader_charge_e": -0.73, "change_in_work_function_eV": -0.12, "segregation_energy_eV": -5.27}, "change_in_work_of_separation_eV_per_guest": {"r²SCAN": -4.58, "PBEsol": -3.96, "RPBE": -4.09}, "at_this_coverage": {"r²SCAN": {"J_m2": -0.6, "percent_of_the_clean_work": -15.3}}, "agreement": "The methods agree on the sign. In r²SCAN, PBEsol and RPBE it lowers the work of separation of the interface. They span 0.62 eV, or 14% of the largest."}, "notes_on_the_results": {"doubts": ["The clean CoSi2 parts more easily within itself, so this isn't where the joint would break, and its own atoms may also gain by staying on the other face."]}}, "structure": {"about": "The lowest form at the interface, relaxed in r²SCAN, in Å, from the guest outwards. The interface is normal to z.", "cell": [[-7.517, 6.51, 0.0], [-11.276, -6.51, 0.0], [-0.964, 0.366, 21.66]], "atoms": "Cl 0.00 0.00 0.00; Ta -1.06 -0.91 1.92; Ta 1.83 0.73 1.49; Ta -0.90 1.98 1.57; Si 0.49 2.82 -0.38; Si -2.48 -1.50 0.00; Si -1.53 1.43 -2.03; Si 0.48 -2.10 -2.04; Si 2.84 -1.17 -0.10; Ta 1.43 -2.26 1.65; Si 2.21 1.35 -2.13; Si 0.50 0.28 -3.50; Co -3.27 0.10 -1.39; Co -1.50 -3.00 -1.36; Ta -3.63 0.31 1.56; Si -3.33 2.08 -0.53; Co -1.58 3.54 -0.93; Co 2.31 -3.10 -1.02; Ta 0.38 -0.08 4.00; Si 0.29 -4.00 -0.51; Co 3.99 0.42 -1.07; Ta -1.41 -3.65 1.50; Ta 2.08 3.59 1.50; Co 2.05 3.59 -1.68; Si -3.47 -2.03 -2.16; Si 3.74 2.67 -0.62; Co 0.45 -1.88 -4.22; Co -1.39 1.34 -4.24; Ta -2.27 1.12 3.94; Ta 4.43 -0.50 1.76; Ta 0.57 2.76 3.90; Si -1.48 -3.00 -3.60; Si -3.32 0.21 -3.62; Ta 0.06 -2.98 3.96; Si 4.15 -1.91 -1.97; Ta -0.52 4.74 1.53; Ta -3.47 3.25 1.61; Ta -2.56 -1.76 4.04; Ta -4.09 -2.56 1.68; Si -1.48 3.51 -3.41; Ta 2.91 -1.37 3.98; Si 0.14 4.76 -1.87; Si 2.33 -3.04 -3.43; Si -5.08 -0.76 -0.42; Co 2.35 1.32 -4.42; Si -3.34 -3.96 -0.47; Ta 3.14 1.49 3.92; Si -1.44 -0.84 -5.07; Ta 4.59 2.28 1.66; Si 4.16 0.28 -3.45; Si 2.33 -0.85 -5.06; Si 0.45 2.41 -5.10; Si 2.43 3.45 -3.80; Si -5.24 1.26 -1.96; Si -1.49 -5.21 -1.92; Co -3.37 -1.95 -4.38; Si 5.86 -0.64 -0.44; Ta -2.00 3.95 3.95; Si 2.27 5.47 -0.60; Co 0.45 4.55 -4.07; Co 4.19 -1.92 -4.19; Co -5.40 -3.00 -0.94; Si 5.98 1.39 -1.88; Ta -1.09 -0.94 6.27; Si 0.42 -4.07 -4.96; Si -3.33 2.41 -4.98; Ta -5.13 -0.50 3.93; Ta 1.75 0.69 6.25; Ta -6.22 1.44 1.54; Ta -0.84 1.92 6.24; Ta -2.74 -4.60 3.94; Ta -4.86 2.32 3.93; Ta 3.36 4.38 3.92; Ta 1.49 -2.19 6.26; Si 0.46 -1.87 -6.53; Si -1.42 1.32 -6.55; Co -1.46 -5.21 -4.19; Co -5.23 1.32 -4.21; Ta 0.80 5.58 3.93; Ta -6.62 -1.36 1.50; Si -5.26 -3.02 -3.46; Ta 5.76 0.28 4.00; Si 4.26 2.40 -5.09; Si 2.33 1.34 -6.67; Co -7.13 0.25 -0.95; Ta -3.71 0.28 6.24; Si -3.34 -4.13 -5.04; Si -5.20 -0.81 -5.13; Ta 7.13 1.08 1.55; Ta 1.94 3.53 6.22; Ta -1.32 -3.79 6.26; Ta -5.34 -3.37 3.97; Co 6.08 1.34 -4.16; Co -1.42 -0.83 -7.38; Ta 4.33 -0.55 6.27; Si -7.13 -1.87 -2.04; Si -3.33 -1.90 -6.65; Co 2.33 -0.83 -7.38; Ta -3.44 3.11 6.26; Ta -3.92 -2.57 6.26; Co 0.44 2.48 -7.44; Si 6.09 -0.83 -4.93; Si -7.09 0.26 -3.41; Si 2.30 5.68 -4.99; Si 0.44 4.60 -6.42; Ta -0.62 4.75 6.30; Si 4.17 -1.88 -6.48; Co 7.91 0.30 -0.92; Ta 4.54 2.31 6.25; Si 0.47 0.25 -8.15; Co 0.45 -4.02 -7.23; Co -3.35 2.39 -7.26; Si -1.48 -5.14 -6.49; Si -5.20 1.35 -6.49; Co -7.02 -1.88 -4.30; Ta 0.33 -0.12 8.59; Si 7.94 0.28 -3.38; Ta -7.67 0.71 3.94; Si -1.52 3.57 -7.75; Si -1.40 -3.02 -8.10; Si -3.26 0.26 -8.14; Ta -2.25 1.00 8.48; Co 4.24 2.42 -7.39; Si 2.36 -3.00 -8.09; Ta -6.27 1.49 6.28; Si 6.10 1.37 -6.50; Co -3.31 -4.08 -7.36; Si 4.23 4.58 -6.58; Ta 0.49 2.77 8.62; Ta 2.86 -1.31 8.50; Ta -2.46 -1.78 8.59; Ta -6.50 -1.35 6.25; Co -5.21 -0.77 -7.48; Si 4.26 0.23 -8.10; Ta 0.12 -3.07 8.64; Si 2.39 3.51 -8.14; Ta -9.08 0.03 1.62; Ta 3.17 1.48 8.59; Co 2.27 5.64 -7.26; Co 6.12 -0.78 -7.20; Ta 7.13 1.07 6.26; Ta -2.14 3.87 8.68; Si -1.35 -0.87 -9.64; Si 2.41 -0.89 -9.62; Si 0.74 2.34 -9.67; Ta -2.78 -4.57 8.50; Ta -5.14 -0.49 8.62; Ta 3.39 4.26 8.48; Si -5.17 -3.00 -8.16; Ta -4.78 2.33 8.64; Si 0.60 -4.04 -9.48; Ta 0.86 5.59 8.64; Si -3.25 2.37 -9.52; Ta 5.75 0.19 8.64; Co -1.16 3.48 -9.87; Co 0.49 0.24 -10.54; Si -7.18 0.31 -7.76; Ta -5.31 -3.37 8.59; Si -0.48 -1.56 10.62; Si 1.52 1.52 10.60; Si 4.29 2.38 -9.64; Si -4.90 -0.91 -9.67; Si -3.23 -4.15 -9.62; Co -1.30 -3.16 -10.46; Ta -9.08 -0.13 6.25; Co -3.14 0.20 -10.65; Si -2.31 1.95 10.75; Co 2.49 -3.01 -10.59; Si 2.39 5.62 -9.52; Co 4.34 0.10 -10.46; Si 6.24 -0.79 -9.48; Si 8.00 0.26 -8.09; Co 2.50 3.46 -10.65; Si -4.12 -1.74 10.60; Si 3.66 -1.78 10.78; Ta -7.78 0.62 8.68; Si -0.55 4.85 10.60; Si 5.15 1.69 10.62; Co -6.80 0.22 -9.87; Si -1.97 -5.03 10.78; Co -5.15 -3.01 -10.54; Si -6.19 1.60 10.60; Co 8.13 0.25 -10.59; Si -7.95 -1.30 10.75"}, "run_times": ["relaxations with the learned potential PET-MAD, which propose the guest's sites, 3 runs (96 to 184 atoms): 46 to 967 s each on 16 vCPUs (AMD EPYC).", "r²SCAN relaxation, 3 runs (96 atoms): 48 to 113 s each on 8 vCPUs (AMD EPYC).", "r²SCAN single point, with a search for lower electronic states, in the DFT code, 4 runs (96 atoms): 340 to 477 s each on 8 vCPUs (AMD EPYC).", "PBEsol stresses of the perfect crystal, for its lattice, in the DFT code (3 atoms): 6 s on 16 vCPUs (AMD EPYC).", "PBEsol single point, with a search for lower electronic states, in the DFT code, 2 runs (96 atoms): 176 to 418 s each on 8 vCPUs (AMD EPYC, Intel Xeon).", "RPBE stresses of the perfect crystal, for its lattice, in the DFT code (3 atoms): 6 s on 16 vCPUs (AMD EPYC).", "RPBE single point, with a search for lower electronic states, in the DFT code, 2 runs (96 atoms): 163 to 1,002 s each on 8 vCPUs (AMD EPYC, Intel Xeon).", "r²SCAN relaxation (184 atoms): 623 s on 16 vCPUs (AMD EPYC).", "r²SCAN relaxation, 13 runs (184 to 324 atoms): 11 to 33 s each on one H100.", "r²SCAN single point, with a search for lower electronic states, in the DFT code, 3 runs (184 atoms): 2,304 to 4,706 s each on 16 vCPUs (AMD EPYC, Intel Xeon).", "r²SCAN single point, with a search for lower electronic states, in the DFT code, 7 runs (184 to 324 atoms): 64 to 122 s each on one H100.", "PBEsol single point, with a search for lower electronic states, in the DFT code, 3 runs (184 atoms): 31 to 41 s each on one H100.", "PBEsol single point, with a search for lower electronic states, in the DFT code, 2 runs (184 atoms): 32 to 48 s each on one H200.", "RPBE single point, with a search for lower electronic states, in the DFT code, 3 runs (184 atoms): 38 to 48 s each on one H100.", "RPBE single point, with a search for lower electronic states, in the DFT code, 2 runs (184 atoms): 38 to 48 s each on one H200.", "r²SCAN relaxation (184 atoms): 28 s on one H200.", "r²SCAN single point, with a search for lower electronic states, in the DFT code (184 atoms): 106 s on one H200."]}